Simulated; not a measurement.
{"formula": "TlCoCl4", "space_group": "P-1", "property": "refractive index and optical absorption", "method": {"name": "r²SCAN+U+rVV10 by independent particles, moved to HSE06's gap, without excitons, local fields, phonons or spin–orbit coupling", "program": "dft", "known_error": "We have no test on magnets, and in our tests on 54 other crystals with direct gaps over 1.2 eV, it missed the refractive index measured below the gap by 3% on average."}, "notes": ["In a magnet one shift for all transitions is crude, and those within an ion's own shell, which colour many such crystals, are missing. If p, d or f levels of Tl form a band edge, spin–orbit coupling mixes them, which can brighten a weak or forbidden transition, though not one that parity forbids, and can shrink the spread between polarisations.", "The onsets share the error of HSE06's gap. In our tests on 44 magnetic insulators of 3d metals, HSE06 missed the measured gap, mostly an edge of absorption, by 0.7 eV on average, and was usually too wide.", "The remaining notes are on the crystal's structure and ground state.", "In our tests on five chlorides and bromides, the gap in r²SCAN with a U was up to 1.5 eV too narrow.", "r²SCAN+U+rVV10 can choose the wrong magnetic order, or give one to a crystal that really has none.", "With a U, an order of the d orbitals can distort a crystal far more than it really does."], "structure": {"cell": {"a": 6.583, "b": 7.002, "c": 7.815, "alpha": 92.43, "beta": 108.18, "gamma": 101.63}, "sites": [["Tl", "2i", 0.0313, 0.2528, 0.2513], ["Co", "2i", 0.4123, 0.2452, 0.7629], ["Cl", "2i", 0.2308, 0.6716, 0.1547], ["Cl", "2i", 0.2761, 0.9917, 0.5577], ["Cl", "2i", 0.2928, 0.1519, 0.9837], ["Cl", "2i", 0.2962, 0.4971, 0.6447]], "relaxed_in": "r²SCAN+U+rVV10 (U = 2.3 eV on Co)", "starting_structure": "a calculated one from the Alexandria database"}, "values": {"refractive_index_at_long_wavelengths": 2.09, "electronic_permittivity": 4.36, "refractive_index_at_589_nm": 2.36, "refractive_index_at_589_nm_by_polarisation": {"at 35° from a": 2.27, "at 27° from c": 2.35, "at 21° from b": 2.66}, "birefringence_at_long_wavelengths": 0.169, "birefringence_at_589_nm": 0.392, "abbe_number": null, "onset_of_direct_absorption_at_1_per_μm_eV": 1.86, "onset_above_band_gap_eV": 0.03, "onset_of_direct_absorption_at_10_per_μm_eV": 2.03, "direct_absorption_at_589_nm_per_μm": 16, "efficiency_of_an_ideal_solar_cell_0.5_μm_thick_by_direct_absorption_percent": 25.3}, "ground_state": {"method": "r²SCAN+U+rVV10", "program": "dft", "energy_above_hull_meV_per_atom": 160, "magnetic_order": "antiferromagnetic"}, "notes_on_the_results": {"notes": ["Every transition is moved up by 0.88 eV, which makes the least direct gap 1.85 eV, as in HSE06. That is also its band gap, to within 0.02 eV.", "The transition across r²SCAN+U+rVV10's least direct gap is weak: its Kane energy 2|p|²/m is 0.02 eV, as a mean over polarisations. No transition at that point up to 3.0 eV higher has a mean Kane energy of 1 eV.", "Some polarisation reaches 1 per μm at 1.85 eV, and at 1.93 eV all of them do, a spread of 0.09 eV. The first polarisation lies at 42° from c and the last at 27° from b, 88° apart.", "Up to 9 eV, the mean ε₂, smoothed by 0.1 eV, has peaks of 2.9 at 2.1 eV, 3.1 at 2.8 eV, 1.4 at 5.4 eV and 5.0 at 7.5 eV.", "Light of 589 nm lies above the direct gap, so the index there is the real part of a complex one, which we haven't tested and which can change fast with the wavelength. The mean index doesn't rise from 656 nm to 486, where it is 2.66 and 2.28, so it has no Abbe number.", "Sunlight (AM1.5G) offers 18.8 mA/cm² above the band gap of 1.83 eV, of which a film 500 nm thick on a mirror, with no reflection at its front, absorbs 18.0. With only the radiative loss of a perfect absorber with that gap, a film's efficiency would be 25.3%.", "The remaining notes are on the crystal's structure and ground state.", "The crystal's relaxation began in space group C2/c with 12 atoms in the primitive cell, and didn't keep that symmetry."]}, "run_times": {"this_property": ["HSE06 single point with band energies (24 atoms, 12 k-points, bands at 7 k-points, spin-polarised): 1.9 min on 32 vCPUs (Intel Xeon).", "r²SCAN+U+rVV10 single point with independent-particle optics (24 atoms, 80 k-points, 255 bands, k·p interpolation between the k-points, spin-polarised): 6.0 min on 16 vCPUs (Intel Xeon).", "r²SCAN+U+rVV10 single point with independent-particle optics (24 atoms, 80 k-points, 1 k-point for the optics, 57 empty bands, spin-polarised): 4.9 min on 16 vCPUs (Intel Xeon).", "Together these used 3.9 vCPU-hours."]}}